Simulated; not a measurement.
{"series": "Ions by the loss of F from IrH₄₋ₙFₙ, in the gas", "what_changes": "the number of H ligands that F replaces, n", "about": "These values are gathered from the members' own records, and the series may have further members that aren't given here. A pair of members is compared in the methods that have both. The methods disagree on it if two put it in opposite orders, each by more than any stated margin, and it's otherwise too close to tell if one is within that margin. Signs are counted likewise. A percentage is null where the mean size is within the margin. Agreement between methods doesn't show that they're right.", "quantities": [{"quantity": "the threshold at 0 K of dissociative attachment, with the electron on what is lost, in eV", "methods_and_checks": ["A threshold is the least energy that an electron has to bring for the parts at rest, with no barrier or resonance calculated, and a negative one means that the step gives out energy. Single points in PySCF, in a triple-zeta basis with diffuse functions (quadruple zeta for CCSD(T)), on ωB97X-D3(BJ) structures, with a shared spin–orbit shift and, unless the value is vertical, zero-point energy. A member may never have been made. Each ion has the lowest form that any start reached. Other isomers weren't searched for, and may lie lower. Thresholds of attachment aren't checked against measurements."], "members": [{"member": "e⁻ + IrH2F2 → IrH2F + F⁻", "ωB97M-V": 0.8, "PBE0-D3(BJ)": 0.92, "r²SCAN-D4": 1.09, "B2GP-PLYP-D3(BJ)": 0.76, "CCSD(T)": 0.77}, {"member": "e⁻ + IrHF3 → IrHF2 + F⁻", "ωB97M-V": -0.51, "PBE0-D3(BJ)": -0.42, "r²SCAN-D4": -0.26, "B2GP-PLYP-D3(BJ)": -0.58, "CCSD(T)": -0.61}, {"member": "e⁻ + IrF4 → IrF3 + F⁻", "ωB97M-V": 0.43, "PBE0-D3(BJ)": 0.64, "r²SCAN-D4": 1.0, "B2GP-PLYP-D3(BJ)": 0.45, "CCSD(T)": 0.46}], "agreement": {"margin": 0.05, "all methods": {"on_each_member's_sign": {"agree": 3, "disagree": 0}, "on_each_pair's_order": {"agree": 3, "disagree": 0}}, "PBE0-D3(BJ) against ωB97M-V": {"on_each_member's_sign": {"agree": 3, "disagree": 0}, "on_each_pair's_order": {"agree": 3, "disagree": 0}, "mean_difference": 0.14, "mean_absolute_difference_as_percent_of_the_mean_size": 24.1, "mean_absolute_difference_in_changes_between_members_as_percent_of_their_mean_size": 9.2}, "r²SCAN-D4 against ωB97M-V": {"on_each_member's_sign": {"agree": 3, "disagree": 0}, "on_each_pair's_order": {"agree": 3, "disagree": 0}, "mean_difference": 0.37, "mean_absolute_difference_as_percent_of_the_mean_size": 63.8, "mean_absolute_difference_in_changes_between_members_as_percent_of_their_mean_size": 24.4}, "B2GP-PLYP-D3(BJ) against ωB97M-V": {"on_each_member's_sign": {"agree": 3, "disagree": 0}, "on_each_pair's_order": {"agree": 3, "disagree": 0}, "mean_difference": -0.03, "mean_absolute_difference_as_percent_of_the_mean_size": 7.5, "mean_absolute_difference_in_changes_between_members_as_percent_of_their_mean_size": 6.9}, "CCSD(T) against ωB97M-V": {"on_each_member's_sign": {"agree": 3, "disagree": 0}, "on_each_pair's_order": {"agree": 3, "disagree": 0}, "mean_difference": -0.0333, "mean_absolute_difference_as_percent_of_the_mean_size": 9.2, "mean_absolute_difference_in_changes_between_members_as_percent_of_their_mean_size": 9.9}}}, {"quantity": "the threshold at 0 K of dissociative ionisation, in eV", "methods_and_checks": ["A threshold is the least energy that an electron has to bring for the parts at rest, with no barrier or resonance calculated, and a negative one means that the step gives out energy. Single points in PySCF, in a triple-zeta basis with diffuse functions (quadruple zeta for CCSD(T)), on ωB97X-D3(BJ) structures, with a shared spin–orbit shift and, unless the value is vertical, zero-point energy. A member may never have been made. Each ion has the lowest form that any start reached. Other isomers weren't searched for, and may lie lower. The check that follows covers only the members that are marked as within it. On 16 measured thresholds of dissociative ionisation (of halomethanes, three hydrides and three carbonyls), ωB97M-V is off by a mean of 0.25 eV (2.1%), which passes the limit of 3% that was set beforehand, as do its trends."], "members": [{"member": "e⁻ + IrH2F2 → IrH2F⁺ + F + 2 e⁻", "ωB97M-V": 13.61, "PBE0-D3(BJ)": 13.56, "r²SCAN-D4": 13.74, "B2GP-PLYP-D3(BJ)": 13.61, "CCSD(T)": 13.65}, {"member": "e⁻ + IrHF3 → IrHF2⁺ + F + 2 e⁻", "ωB97M-V": 13.25, "PBE0-D3(BJ)": 13.09, "r²SCAN-D4": 13.22, "B2GP-PLYP-D3(BJ)": 13.18, "CCSD(T)": 13.19}, {"member": "e⁻ + IrF4 → IrF3⁺ + F + 2 e⁻", "note": "The methods disagree on the spin of IrF3⁺: the quartet is lower in PBE0-D3(BJ) and r²SCAN-D4, by up to 0.18 eV. The relaxed IrF3⁺ is taken as the doublet in every method. The spin–orbit shift, which is only rough for a transition metal's ions, is 0.40 eV for this value.", "ωB97M-V": 14.6, "PBE0-D3(BJ)": 14.6, "r²SCAN-D4": 14.92, "B2GP-PLYP-D3(BJ)": 14.54, "CCSD(T)": 14.63}], "agreement": {"margin": 0.05, "all methods": {"on_each_member's_sign": {"agree": 3, "disagree": 0}, "on_each_pair's_order": {"agree": 3, "disagree": 0}}, "PBE0-D3(BJ) against ωB97M-V": {"on_each_member's_sign": {"agree": 3, "disagree": 0}, "on_each_pair's_order": {"agree": 3, "disagree": 0}, "mean_difference": -0.07, "mean_absolute_difference_as_percent_of_the_mean_size": 0.5, "mean_absolute_difference_in_changes_between_members_as_percent_of_their_mean_size": 11.9}, "r²SCAN-D4 against ωB97M-V": {"on_each_member's_sign": {"agree": 3, "disagree": 0}, "on_each_pair's_order": {"agree": 3, "disagree": 0}, "mean_difference": 0.14, "mean_absolute_difference_as_percent_of_the_mean_size": 1.2, "mean_absolute_difference_in_changes_between_members_as_percent_of_their_mean_size": 25.9}, "B2GP-PLYP-D3(BJ) against ωB97M-V": {"on_each_member's_sign": {"agree": 3, "disagree": 0}, "on_each_pair's_order": {"agree": 3, "disagree": 0}, "mean_difference": -0.0433, "mean_absolute_difference_as_percent_of_the_mean_size": 0.3, "mean_absolute_difference_in_changes_between_members_as_percent_of_their_mean_size": 5.2}, "CCSD(T) against ωB97M-V": {"on_each_member's_sign": {"agree": 3, "disagree": 0}, "on_each_pair's_order": {"agree": 3, "disagree": 0}, "mean_difference": 0.00333, "mean_absolute_difference_as_percent_of_the_mean_size": 0.3, "mean_absolute_difference_in_changes_between_members_as_percent_of_their_mean_size": 7.4}}}, {"quantity": "the threshold at 0 K of dissociative attachment, with the electron on what remains, in eV", "methods_and_checks": ["A threshold is the least energy that an electron has to bring for the parts at rest, with no barrier or resonance calculated, and a negative one means that the step gives out energy. Single points in PySCF, in a triple-zeta basis with diffuse functions (quadruple zeta for CCSD(T)), on ωB97X-D3(BJ) structures, with a shared spin–orbit shift and, unless the value is vertical, zero-point energy. A member may never have been made. Each ion has the lowest form that any start reached. Other isomers weren't searched for, and may lie lower. Thresholds of attachment aren't checked against measurements."], "members": [{"member": "e⁻ + IrH2F2 → IrH2F⁻ + F", "ωB97M-V": 1.86, "PBE0-D3(BJ)": 1.88, "r²SCAN-D4": 2.09, "B2GP-PLYP-D3(BJ)": 1.75, "CCSD(T)": 1.74}, {"member": "e⁻ + IrHF3 → IrHF2⁻ + F", "ωB97M-V": 0.39, "PBE0-D3(BJ)": 0.49, "r²SCAN-D4": 0.83, "B2GP-PLYP-D3(BJ)": 0.34, "CCSD(T)": 0.29}, {"member": "e⁻ + IrF4 → IrF3⁻ + F", "note": "The doublet of IrF3⁻ lies too close to its quartet to be sure of its spin.", "ωB97M-V": 0.82, "PBE0-D3(BJ)": 1.03, "r²SCAN-D4": 1.51, "B2GP-PLYP-D3(BJ)": 0.85, "CCSD(T)": 0.79}], "agreement": {"margin": 0.05, "all methods": {"on_each_member's_sign": {"agree": 3, "disagree": 0}, "on_each_pair's_order": {"agree": 3, "disagree": 0}}, "PBE0-D3(BJ) against ωB97M-V": {"on_each_member's_sign": {"agree": 3, "disagree": 0}, "on_each_pair's_order": {"agree": 3, "disagree": 0}, "mean_difference": 0.11, "mean_absolute_difference_as_percent_of_the_mean_size": 10.7, "mean_absolute_difference_in_changes_between_members_as_percent_of_their_mean_size": 12.9}, "r²SCAN-D4 against ωB97M-V": {"on_each_member's_sign": {"agree": 3, "disagree": 0}, "on_each_pair's_order": {"agree": 3, "disagree": 0}, "mean_difference": 0.453, "mean_absolute_difference_as_percent_of_the_mean_size": 44.3, "mean_absolute_difference_in_changes_between_members_as_percent_of_their_mean_size": 31.3}, "B2GP-PLYP-D3(BJ) against ωB97M-V": {"on_each_member's_sign": {"agree": 3, "disagree": 0}, "on_each_pair's_order": {"agree": 3, "disagree": 0}, "mean_difference": -0.0433, "mean_absolute_difference_as_percent_of_the_mean_size": 6.2, "mean_absolute_difference_in_changes_between_members_as_percent_of_their_mean_size": 9.5}, "CCSD(T) against ωB97M-V": {"on_each_member's_sign": {"agree": 3, "disagree": 0}, "on_each_pair's_order": {"agree": 3, "disagree": 0}, "mean_difference": -0.0833, "mean_absolute_difference_as_percent_of_the_mean_size": 8.1, "mean_absolute_difference_in_changes_between_members_as_percent_of_their_mean_size": 6.1}}}]}